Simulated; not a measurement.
{"formula": "TiVSb", "space_group": "Pmmn", "property": "magnetic ordering temperature, exchange couplings and magnons", "method": {"name": "r²SCAN linear response, with a classical Monte Carlo", "program": "The DFT code and UppASD 6.0.2"}, "notes": ["The spins are turned slightly, with all the electrons free to relax, and the energy is mapped on E = −Σ J e·e over pairs of unit vectors, so a positive J favours parallel spins.", "The Curie–Weiss temperature is much rougher than an ordering temperature, and can have the wrong sign where couplings compete.", "A coupling's neighbours are the number of such pairs that an atom of its first site has, on average.", "The values leave out spin–orbit coupling.", "The remaining notes are on the crystal's structure and ground state.", "r²SCAN's large moments on V made several metals' volumes over 5% too large in our tests."], "caution": "Some of these results are doubtful; see the notes after them.", "structure": {"origin_choice": 2, "cell": {"a": 3.607, "b": 4.18, "c": 7.129}, "sites": [["Ti", "2a", 0.25, 0.25, 0.1644], ["V", "2b", 0.25, 0.75, 0.5168], ["Sb", "2a", 0.25, 0.25, 0.7743]], "relaxed_in": "r²SCAN", "starting_structure": "a calculated one from the Alexandria database"}, "values": {"neel_temperature_K": 1140, "mean_field_temperature_K": 1670, "curie_weiss_temperature_K": -1530, "model_keeps_the_order": true, "magnon_bandwidth_meV": 727, "fastest_magnon_speed_km_per_s": 290, "slowest_magnon_speed_km_per_s": 160, "mean_spins_with_what_they_induce_μB": {"V": 1.23}, "chief_couplings": [{"pair": "V–V", "distance_Å": 2.77, "neighbours": 4, "spins": "opposed", "J_meV": -92.5}, {"pair": "V–V", "distance_Å": 3.61, "neighbours": 2, "spins": "parallel", "J_meV": 0.9}, {"pair": "V–V", "distance_Å": 4.18, "neighbours": 2, "spins": "parallel", "J_meV": 0.8}, {"pair": "V–V", "distance_Å": 5.52, "neighbours": 4, "spins": "parallel", "J_meV": 3.3}, {"pair": "V–V", "distance_Å": 6.53, "neighbours": 4, "spins": "opposed", "J_meV": -2.6}, {"pair": "V–V", "distance_Å": 9.01, "neighbours": 4, "spins": "opposed", "J_meV": -2.1}, {"pair": "V–V", "distance_Å": 9.01, "neighbours": 8, "spins": "parallel", "J_meV": 0.4}]}, "ground_state": {"method": "r²SCAN", "program": "dft", "energy_above_hull_meV_per_atom": 20, "magnetic_order": "antiferromagnetic"}, "notes_on_the_results": {"notes": ["The state that began with all its spins parallel has lost its moments, and lies 78 meV per spin above this order in r²SCAN, which is far less than parallel spins do in the model. So its spins don't follow the model, and none of these values can be relied on.", "In this calculation it is a metal. The moment on Ti (0.64 μB) counts as induced, and not as a spin. Induced moments are by Hirshfeld's partitioning.", "All of one atom's couplings add up to: V +432 meV. In such a sum each counts as positive where it favours this order. The model fades them out between 12 and 24 Å, and each sum is of the faded ones, though the chief couplings are given whole. In the model, parallel spins lie 413 meV per spin above this order, with the structure held.", "In the model this order is stable against every small turn, so no spiral, canting or other order lies lower.", "The magnons are from linear spin-wave theory without anisotropy. The higher magnons would be broadened by the electrons' spin flips.", "The response is on a k-mesh of 864 points, with a smearing of 0.1 eV.", "A metal's distant couplings converge slowly. In our test on 142 metals of up to 16 atoms, by the force theorem, a k-mesh 1.5 times as fine, with the couplings faded out by 36 Å, changed the mean-field temperature by a median 1%. It changed those stiffnesses and magnon speeds that we would give as values by a median 3%, and one in ten by over 14%, and it reversed the order's stability against small turns in 9 of the metals.", "The remaining notes are on the crystal's structure and ground state.", "Only some starts reach its moments, and DFT often gives such a metal moments that the real one lacks, so this one's may not be real."]}, "run_times": {"this_property": ["r²SCAN single point (6 atoms, 144 k-points, spin-polarised, light settings): 19 s on 4 vCPUs (Intel Xeon).", "r²SCAN single point with exchange couplings (6 atoms, 864 k-points, spin-polarised): 14 min on 8 vCPUs (Intel Xeon).", "UppASD, classical Heisenberg Monte Carlo temperature scan with the model's ground state and spin waves (2 spins and 1,080 couplings per cell, supercells of some thousands of spins): 9.2 min on 2 vCPUs (AMD EPYC).", "Together these used 2.2 vCPU-hours."]}}